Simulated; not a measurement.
{"formula": "Cu4Au4Ga", "space_group": "I4/mmm", "property": "optical response and colour of a metal", "method": {"name": "r²SCAN", "program": "dft", "known_error": "In our tests on 21 metals, its reflectance near 633 nm missed the measured one by 4 percentage points in the median, but by 19 to 28 in copper, TiN and AuAl₂, and in an earlier test by 38 in VN."}, "notes": ["The spectrum is that of independent particles, without local fields or spin–orbit coupling. The free electrons' damping isn't calculated, but taken as 0.1 eV. The transitions between bands are smeared by 0.1 eV, and their lifetimes, which would smooth peaks and dips, are left out.", "A reflectance is a flat surface's at normal incidence, and the colour is that of its mirror reflection in daylight. They and ε are means over polarisations. The film is free-standing and has that mean ε, and the sunlight is AM1.5G. The sphere is far smaller than the wavelength, and a value for a range is a mean over photon energy.", "r²SCAN puts the filled d bands of Cu and Au too high, so any transitions from them begin too low, in a true metal by some tenths of an eV.", "The lowest plasmon is taken as the first energy at which ε₁ rises through zero with an ε₂ under 2, or under 5 if that zero is sharp."], "structure": {"cell": {"a": 8.681, "c": 3.518}, "sites": [["Cu", "8i", 0.3509, 0, 0], ["Au", "8h", 0.3354, 0.3354, 0], ["Ga", "2a", 0, 0, 0]], "relaxed_in": "r²SCAN", "starting_structure": "a calculated one from the Alexandria database"}, "values": {"unscreened_plasma_energy_of_free_electrons_eV": 7.47, "least_unscreened_plasma_energy_over_polarisations_eV": 7.36, "polarisation_of_plasmon_and_onset": "none, as they are those of the mean ε", "lowest_plasmon_eV": null, "interband_onset_eV": null, "reflectance_percent": {"450 nm": 55, "550 nm": 64, "633 nm": 79, "650 nm": 82}, "permittivity_at_633_nm": {"ε1": -12, "ε2": 6.2}, "interband_ε2": {"0.5 eV": 107, "0.75 eV": 48, "1 eV": 19, "1.25 eV": 12, "1.5 eV": 6.1, "2 eV": 5.8, "3 eV": 7.7, "5 eV": 5.3}, "plasmonic_quality_−ε1/ε2_at_633_nm": 2.0, "colour_CIELAB": {"L*": 85, "a*": 6, "b*": 10, "C*": 12}, "sunlight_absorbed_by_an_opaque_piece_percent": 21, "daylight_through_a_10_nm_film_percent": 42, "width_of_hyperbolic_range_eV": 0.0, "absorption_of_a_small_sphere_in_water_um2_per_um3": {"400 to 700 nm": 27, "700 to 1350 nm": 1.3}, "mean_interband_ε2_from_800_to_2500_nm": 32}, "ground_state": {"method": "r²SCAN", "program": "dft", "energy_above_hull_meV_per_atom": 59, "magnetic_order": "none"}, "notes_on_the_results": {"notes": ["The free electrons' plasma energy is 7.47 eV (7.4 across c and 7.7 along c). The mean ε₁ first rises through zero at 6.29 eV, but with an ε₂ of 4.4 that is too damped to count as a plasmon. With such a loss a zero counts only if its width is under a fifth of its energy, and this one's width is more than that energy. The mean ε has no plasmon up to 21 eV.", "Up to 8 eV, the mean ε₂ of the transitions between bands has a local peak of 8.3 at 2.6 eV. It is already over 1 at 0.3 eV, the lowest energy that is looked at, so no onset is given.", "The absorption of a small sphere of it in water has no strong, clear peak between 0.5 and 5 eV, but rises to 81 μm² per μm³ by 5 eV. The sphere's plasmon needs ε₁ near −3.5 and a small ε₂.", "From 6.20 eV to 6.56 eV, ε₁ is negative for one polarisation and positive for another. But to count as hyperbolic it has to be larger in size than ε₂ in both, and no such range is 0.05 eV wide. Within that stretch it comes nearest at 6.36 eV, where ε is 0.17 + 4.6i across c and −0.16 + 4.0i along c."]}, "run_times": {"this_property": ["r²SCAN single point with independent-particle optics (9 atoms, 648 k-points, 125 bands, k·p interpolation between the k-points): 83 s on 4 vCPUs (AMD EPYC)."]}}